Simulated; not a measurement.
{"subject": "A step of wet etching: the B–N bond of B(OH)₂–NHB(NH₂)₂, attacked in water by water, helped by H₃PO₄, with 3 further water molecules", "context": "The cluster is a free molecule that stands for one site of boron nitride, with no lattice to hold it. The etchant is met in hot phosphoric acid. Clusters and etchants are crossed systematically, so this needn't be a workable etch, and one step's rate isn't a film's etch rate.", "cluster_smiles": "NB(N)[NH:2][B:1](O)O", "etchant_smiles": "[OH2:3].OP(O)(O)=O", "numbered_atoms": "1 is the centre, 2 leaves it, and 3 or an atom like it attacks. Protons on N, O, S and halogens are free to move, so the names are of the starting forms.", "total_charge": 0, "method": {"search": "A learned potential (OrbMol-v2), with a correction for the solvent that we fitted to DFT, searched at random for the complexes, intermediates and saddles, with protons passing directly or by way of the other molecules. It kept only paths on which the named etchant breaks the named bond, though a water may bind the centre too, and which leave the cluster's other bonds whole. So an attack by another of the molecules, on another bond or on a capping group may be faster. Most of that search ran on a quicker network that we taught to copy the potential, which then refined the lowest. All structures are closed shells, so no path by way of radicals, or of the solid's own electrons and holes, was searched.", "structures_and_vibrations": "B3LYP-D4 in PySCF, in a C-PCM continuum of water with SMD's radii (but at least 2 Å for metals), then converged the lowest candidates, followed each saddle downhill to both its ends by relaxations in short steps, and gave the vibrations, by differences of its forces. Its basis is def2-SVP on H to F, and def2-TZVP on heavier atoms without the main groups' f functions, with diffuse functions on N, chalcogens and halogens. Every structure, vibration and energy here is from DFT or beyond. ", "energies": "Final energies are single points by PySCF, in the def2-TZVPD basis with density fitting, in SMD's continuum of water at 25 °C, with SMD18's radii for Br and I and at least 2 Å for each metal. Elements past Kr have def2's scalar-relativistic core potentials, and there is no other relativity, no spin–orbit coupling and no counterpoise correction. The second continuum is C-PCM, with 1.2 times the van der Waals radii (1.32 Å for H, and at least 2.4 Å for metals) and no surface tensions. The values in a vacuum are on the same structures. There most ions with two or more negative charges don't bind their last electrons, which only the basis holds in. CCSD(T) is a composite estimate of its basis limit in a vacuum, with ωB97M-V's solvation energy added: Hartree–Fock in quadruple zeta, MP2's correlation extrapolated from triple and quadruple zeta (both by PySCF), and Psi4's DLPNO-CCSD(T) less its local MP2 in triple zeta, with its normal cut-offs, but for a tight one on pairs and looser ones on triples. The bases are jun-cc-pV(n+d)Z for H, B to F and Al to Cl, cc-pwCVnZ for the d block, and aug-cc-pwCVnZ less its highest diffuse shell for the heavier p block, with core potentials from Cu on. The d block's outer cores and the heavier p block's d shells are correlated, and other cores are frozen. On 14 small reactions of ours, the local approximation was 0.014 eV (0.6% of their mean size) from canonical CCSD(T) on average, and at most 0.04 eV (3%), and bound every complex a little too weakly.", "charges_and_bond_orders": "Charges, Wiberg's bond orders (both in intrinsic atomic orbitals) and frontier levels are ωB97M-V's in SMD. Atoms are numbered by their lines in that point's own structure, and angles are in degrees.", "free_energies": "A free energy adds to each method's energy the zero-point and thermal terms of a rigid rotor and harmonic oscillator, with Grimme's free-rotor entropy for soft modes, at 1 mol/L. Each state is the lowest arrangement that was found for it, with no symmetry number or entropy of conformers, so values are for one bond. Changes of conformer and of hydrogen bonds, the moves of protons away from an intermediate's centre or within the reactants' and products' complexes, and a metal's uptake of water are all taken to be fast.", "barriers_and_rates": "The barrier is the largest rise in free energy along the path, from the separate reactants, their complex, or any intermediate that is reached before that rise's top. B3LYP-D4, with estimated thermal terms, judges which minima off the path are so reached. But where such a minimum seemed deep enough to raise the barrier, and its way in lay within about 30 kJ/mol of that top, ωB97M-V at 25 °C settles it for all methods. Every method's barrier is along the path that is lowest by ωB97M-V, which needn't be its own lowest. Rates are Eyring's, with no tunnelling or recrossing. The continuum is that of pure water at 25 °C at every temperature, which is a rough stand-in for a hot or concentrated bath, and its own entropy is counted in the energy. Bringing molecules together costs a gas's entropy here, so a barrier from the separate reactants probably grows too fast with temperature, by roughly 15 kJ/mol in 100 K, and these rates give no reliable activation energy."}, "known_errors": "These calculations missed their check against measurements, in every method. On 31 measured rates of molecules in water, ωB97M-V's barriers are 13 kJ/mol (17%) off on average, which is over a hundredfold in rate. It orders 49 of 53 clearly different pairs of molecules' rates rightly, but its differences are about as far off as the measured ones are large. Against 19 etch rates of Si, Ge and their compounds, each taken as one site's barrier, it's 27 kJ/mol (30%) off, and orders only 16 of 21 clear pairs rightly, so it doesn't predict selectivities. Its 22 activation energies are 30 kJ/mol (51%) too low on average. No molecule tested an oxidation, fluoride's attack on Si, or any bond of Si or Ge but Si–O, and nothing tested HfO₂, ZrO₂, a low-k film or any III–V compound but AlN. Water's own path also runs in such a bath, so a barrier above water's doesn't mean that this etchant slows the step. In our own tests, three new searches in place of the one, with an earlier and less thorough way of following them up, moved 102 barriers by 4 kJ/mol (6%) on average, 13 of them by over 10, and by at most 26. Converging and vibrating the structures again in a triple-zeta basis on every atom moved 21 smaller cases' barriers by 1.2 kJ/mol (1.4%) on average, and by at most 4. The forces leave out the grid's response. Adding it, on a finer grid, moved 34 structures' free energies by 0.3 kJ/mol on average (0.4% of a typical barrier), and by at most 3.", "separate_reactants": {"about": "The zero of every level is the cluster alone at 1 mol/L, and the etchant together with its waters at 1 mol/L, each in the continuum.", "cluster": {"centre": "B5", "centre's_charge": 0.92, "centre's_neighbours": [{"atoms": "B5–N4", "group": "NH(B), which leaves", "length_ang": 1.423, "bond_order": 1.03, "charge": -0.88, "hydrogen_bonds_accepted": 0}, {"atoms": "B5–O6", "group": "OH", "length_ang": 1.383, "bond_order": 0.98, "charge": -0.74, "hydrogen_bonds_accepted": 0, "angle_from_the_leaving_atom": 121}, {"atoms": "B5–O7", "group": "OH", "length_ang": 1.385, "bond_order": 0.99, "charge": -0.75, "hydrogen_bonds_accepted": 0, "angle_from_the_leaving_atom": 123}], "highest_filled_eV": -9.137, "lowest_empty_eV": 0.571}, "etchant_with_its_waters": {"molecules": "H₃PO₄ + 4 H₂O", "highest_filled_eV": -11.133}}, "mechanism": "associative: the centre takes a new group, and the bond breaks afterwards", "lowest_path_found": [{"point": "the reactants' complex", "molecules": "B₂H₈N₃O₂⁺ + H₂PO₄⁻ + 4 H₂O", "free_energy_at_25_C_kJ_per_mol": {"ωB97M-V": -5.1, "PBE0-D3(BJ)": -12.6, "r²SCAN-D4": -13.4, "LC-ωPBE-D3(BJ)": -4.8, "ωB97M-V in C-PCM": -1.2}, "energy_without_thermal_terms_by_ωB97M-V_kJ_per_mol": -77.9, "centre": "B5", "centre's_charge": 0.92, "centre's_neighbours": [{"atoms": "B5–N4", "group": "NH(B), which leaves", "length_ang": 1.438, "bond_order": 0.96, "charge": -0.88, "hydrogen_bonds_accepted": 0}, {"atoms": "B5–O6", "group": "OH", "length_ang": 1.369, "bond_order": 1.04, "charge": -0.76, "hydrogen_bonds_accepted": 0, "angle_from_the_leaving_atom": 123}, {"atoms": "B5–O7", "group": "OH", "length_ang": 1.382, "bond_order": 0.99, "charge": -0.74, "hydrogen_bonds_accepted": 0, "angle_from_the_leaving_atom": 119}]}, {"point": "saddle 1", "what": "Between the two ends of its descents, B5–O16 forms.", "unstable_mode_per_cm": "174i", "that_mode_mostly_changes": ["B5–O16"], "free_energy_at_25_C_kJ_per_mol": {"ωB97M-V": 39.9, "PBE0-D3(BJ)": 36.7, "r²SCAN-D4": 32.4, "LC-ωPBE-D3(BJ)": 38.3, "ωB97M-V in C-PCM": 45.4}, "energy_without_thermal_terms_by_ωB97M-V_kJ_per_mol": -34.1, "centre": "B5", "centre's_charge": 0.9, "centre's_neighbours": [{"atoms": "B5–N4", "group": "NH₂(B), which leaves", "length_ang": 1.556, "bond_order": 0.69, "charge": -0.72, "hydrogen_bonds_accepted": 0}, {"atoms": "B5–O6", "group": "OH", "length_ang": 1.361, "bond_order": 1.05, "charge": -0.76, "hydrogen_bonds_accepted": 0, "angle_from_the_leaving_atom": 119}, {"atoms": "B5–O7", "group": "OH", "length_ang": 1.374, "bond_order": 1.01, "charge": -0.73, "hydrogen_bonds_accepted": 0, "angle_from_the_leaving_atom": 113}, {"atoms": "B5–O16", "group": "OH₂", "length_ang": 2.095, "bond_order": 0.24, "charge": -0.71, "hydrogen_bonds_accepted": 0, "angle_from_the_leaving_atom": 91}]}, {"point": "intermediate 1", "what": "an adduct", "molecules": "B₂H₁₀N₃O₃⁺ + H₂PO₄⁻ + 3 H₂O", "free_energy_at_25_C_kJ_per_mol": {"ωB97M-V": 21.1, "PBE0-D3(BJ)": 12.8, "r²SCAN-D4": 10.8, "LC-ωPBE-D3(BJ)": 13.3, "ωB97M-V in C-PCM": 32.9}, "energy_without_thermal_terms_by_ωB97M-V_kJ_per_mol": -53.1, "centre": "B5", "centre's_charge": 0.89, "centre's_neighbours": [{"atoms": "B5–N4", "group": "NH₂(B), which leaves", "length_ang": 1.612, "bond_order": 0.62, "charge": -0.73, "hydrogen_bonds_accepted": 0}, {"atoms": "B5–O6", "group": "OH", "length_ang": 1.416, "bond_order": 0.92, "charge": -0.81, "hydrogen_bonds_accepted": 0, "angle_from_the_leaving_atom": 112}, {"atoms": "B5–O7", "group": "OH", "length_ang": 1.427, "bond_order": 0.89, "charge": -0.78, "hydrogen_bonds_accepted": 0, "angle_from_the_leaving_atom": 108}, {"atoms": "B5–O16", "group": "OH₂", "length_ang": 1.572, "bond_order": 0.59, "charge": -0.63, "hydrogen_bonds_accepted": 0, "angle_from_the_leaving_atom": 106}]}, {"point": "saddle 2", "what": "Between the two ends of its descents, H28 moves from O7 to O12.", "unstable_mode_per_cm": "669i", "that_mode_mostly_changes": ["O7–H28", "O12–H28"], "free_energy_at_25_C_kJ_per_mol": {"ωB97M-V": 19.3, "PBE0-D3(BJ)": 12.7, "r²SCAN-D4": 8.1, "LC-ωPBE-D3(BJ)": 11.3, "ωB97M-V in C-PCM": 37.8}, "energy_without_thermal_terms_by_ωB97M-V_kJ_per_mol": -46.0, "note": "By ωB97M-V, with the thermal terms, it lies under a neighbouring minimum, and so is no barrier from that side.", "centre": "B5", "centre's_charge": 0.88, "centre's_neighbours": [{"atoms": "B5–N4", "group": "NH₂(B), which leaves", "length_ang": 1.655, "bond_order": 0.58, "charge": -0.72, "hydrogen_bonds_accepted": 0}, {"atoms": "B5–O6", "group": "OH", "length_ang": 1.431, "bond_order": 0.89, "charge": -0.78, "hydrogen_bonds_accepted": 0, "angle_from_the_leaving_atom": 109}, {"atoms": "B5–O7", "group": "OH", "length_ang": 1.498, "bond_order": 0.7, "charge": -0.68, "hydrogen_bonds_accepted": 1, "angle_from_the_leaving_atom": 104}, {"atoms": "B5–O15", "group": "OH", "length_ang": 1.44, "bond_order": 0.85, "charge": -0.76, "hydrogen_bonds_accepted": 1, "angle_from_the_leaving_atom": 110}], "other_changing_bonds": [{"atoms": "O7–H28", "length_ang": 1.223, "bond_order": 0.39}, {"atoms": "O12–H28", "length_ang": 1.19, "bond_order": 0.43}]}, {"point": "intermediate 2", "what": "an adduct", "molecules": "B₂H₉N₃O₃ + H₃PO₄ + 3 H₂O", "free_energy_at_25_C_kJ_per_mol": {"ωB97M-V": 5.4, "PBE0-D3(BJ)": -1.4, "r²SCAN-D4": -3.5, "LC-ωPBE-D3(BJ)": -1.6, "ωB97M-V in C-PCM": 7.7}, "energy_without_thermal_terms_by_ωB97M-V_kJ_per_mol": -65.4, "centre": "B5", "centre's_charge": 0.88, "centre's_neighbours": [{"atoms": "B5–N4", "group": "NH₂(B), which leaves", "length_ang": 1.614, "bond_order": 0.61, "charge": -0.72, "hydrogen_bonds_accepted": 0}, {"atoms": "B5–O6", "group": "OH", "length_ang": 1.448, "bond_order": 0.85, "charge": -0.8, "hydrogen_bonds_accepted": 0, "angle_from_the_leaving_atom": 105}, {"atoms": "B5–O7", "group": "OH", "length_ang": 1.474, "bond_order": 0.76, "charge": -0.74, "hydrogen_bonds_accepted": 1, "angle_from_the_leaving_atom": 105}, {"atoms": "B5–O16", "group": "OH", "length_ang": 1.464, "bond_order": 0.8, "charge": -0.76, "hydrogen_bonds_accepted": 1, "angle_from_the_leaving_atom": 110}]}, {"point": "saddle 3", "what": "Between the two ends of its descents, B5–N4 breaks.", "unstable_mode_per_cm": "229i", "that_mode_mostly_changes": ["N4–B5"], "free_energy_at_25_C_kJ_per_mol": {"ωB97M-V": 21.9, "PBE0-D3(BJ)": 15.7, "r²SCAN-D4": 12.4, "LC-ωPBE-D3(BJ)": 19.0, "ωB97M-V in C-PCM": 36.4}, "energy_without_thermal_terms_by_ωB97M-V_kJ_per_mol": -55.5, "centre": "B5", "centre's_charge": 0.91, "centre's_neighbours": [{"atoms": "B5–N4", "group": "NH₂(B), which leaves", "length_ang": 1.954, "bond_order": 0.32, "charge": -0.78, "hydrogen_bonds_accepted": 0}, {"atoms": "B5–O6", "group": "OH", "length_ang": 1.401, "bond_order": 0.94, "charge": -0.8, "hydrogen_bonds_accepted": 0, "angle_from_the_leaving_atom": 101}, {"atoms": "B5–O7", "group": "OH", "length_ang": 1.412, "bond_order": 0.91, "charge": -0.78, "hydrogen_bonds_accepted": 0, "angle_from_the_leaving_atom": 104}, {"atoms": "B5–O16", "group": "OH", "length_ang": 1.434, "bond_order": 0.84, "charge": -0.74, "hydrogen_bonds_accepted": 1, "angle_from_the_leaving_atom": 102}]}, {"point": "the products' complex", "molecules": "H₂PO₄⁻ + BH₇N₃⁺ + BH₃O₃ + 3 H₂O", "free_energy_at_25_C_kJ_per_mol": {"ωB97M-V": -25.5, "PBE0-D3(BJ)": -32.2, "r²SCAN-D4": -34.7, "LC-ωPBE-D3(BJ)": -29.1, "ωB97M-V in C-PCM": -12.8}, "energy_without_thermal_terms_by_ωB97M-V_kJ_per_mol": -94.1, "centre": "B5", "centre's_charge": 0.96, "centre's_neighbours": [{"atoms": "B5–N4", "group": "NH₂(B), which leaves", "length_ang": 3.882, "bond_order": 0, "charge": -0.82, "hydrogen_bonds_accepted": 1}, {"atoms": "B5–O6", "group": "OH", "length_ang": 1.365, "bond_order": 1.02, "charge": -0.77, "hydrogen_bonds_accepted": 0}, {"atoms": "B5–O7", "group": "OH", "length_ang": 1.381, "bond_order": 0.98, "charge": -0.76, "hydrogen_bonds_accepted": 0}, {"atoms": "B5–O16", "group": "OH", "length_ang": 1.371, "bond_order": 1.0, "charge": -0.78, "hydrogen_bonds_accepted": 0}]}], "barrier": {"at_25_C_kJ_per_mol": {"ωB97M-V": 45.0, "PBE0-D3(BJ)": 49.3, "r²SCAN-D4": 45.8, "LC-ωPBE-D3(BJ)": 43.1, "ωB97M-V in C-PCM": 46.6}, "range_over_the_methods_kJ_per_mol": 6.2, "that_range_as_percent_of_ωB97M-V's_barrier": 14, "by_ωB97M-V_it_runs": "from the reactants' complex to saddle 1", "its_parts_by_ωB97M-V_kJ_per_mol": {"energy_in_a_vacuum": 48.0, "the_continuum": -4.2, "zero_point_energy": -1.4, "thermal_enthalpy": -1.9, "minus_T_times_entropy": 4.5}, "the_same_rise_by_the_structures'_B3LYP-D4_kJ_per_mol": 50.3}, "rates": [{"celsius": 25, "barrier_by_ωB97M-V_kJ_per_mol": 45.0, "log10_of_the_rate_per_second_with_1_mol_per_L_of_etchant": {"ωB97M-V": 4.9, "PBE0-D3(BJ)": 4.2, "r²SCAN-D4": 4.8, "LC-ωPBE-D3(BJ)": 5.2, "ωB97M-V in C-PCM": 4.6}, "log10_of_the_dilute_rate_constant_from_the_separate_reactants_by_ωB97M-V_L_per_mol_s": 5.8}, {"celsius": 80, "barrier_by_ωB97M-V_kJ_per_mol": 51.5, "log10_of_the_rate_per_second_with_1_mol_per_L_of_etchant": {"ωB97M-V": 5.3, "PBE0-D3(BJ)": 5.5, "r²SCAN-D4": 6.0, "LC-ωPBE-D3(BJ)": 5.5, "ωB97M-V in C-PCM": 4.4}}, {"celsius": 160, "barrier_by_ωB97M-V_kJ_per_mol": 68.5, "log10_of_the_rate_per_second_with_1_mol_per_L_of_etchant": {"ωB97M-V": 4.7, "PBE0-D3(BJ)": 5.1, "r²SCAN-D4": 5.6, "LC-ωPBE-D3(BJ)": 4.9, "ωB97M-V in C-PCM": 4.0}}], "another_path": {"mechanism": "associative: the centre takes a new group, and the bond breaks afterwards", "points": ["the reactants' complex", {"point": "saddle 4", "what": "Between the two ends of its descents, B5–O16 forms.", "unstable_mode_per_cm": "232i", "that_mode_mostly_changes": ["B5–O16"], "free_energy_at_25_C_kJ_per_mol": {"ωB97M-V": 40.4, "PBE0-D3(BJ)": 36.1, "r²SCAN-D4": 32.8, "LC-ωPBE-D3(BJ)": 40.5, "ωB97M-V in C-PCM": 46.3}, "energy_without_thermal_terms_by_ωB97M-V_kJ_per_mol": -34.8, "centre": "B5", "centre's_charge": 0.88, "centre's_neighbours": [{"atoms": "B5–N4", "group": "NH(B), which leaves", "length_ang": 1.472, "bond_order": 0.88, "charge": -0.83, "hydrogen_bonds_accepted": 0}, {"atoms": "B5–O6", "group": "OH", "length_ang": 1.4, "bond_order": 0.95, "charge": -0.76, "hydrogen_bonds_accepted": 0, "angle_from_the_leaving_atom": 115}, {"atoms": "B5–O7", "group": "OH", "length_ang": 1.405, "bond_order": 0.92, "charge": -0.75, "hydrogen_bonds_accepted": 1, "angle_from_the_leaving_atom": 115}, {"atoms": "B5–O16", "group": "OH₂", "length_ang": 2.008, "bond_order": 0.28, "charge": -0.73, "hydrogen_bonds_accepted": 0, "angle_from_the_leaving_atom": 102}]}, {"point": "intermediate 3", "what": "an adduct", "molecules": "B₂H₁₀N₃O₃⁺ + H₂PO₄⁻ + 3 H₂O", "free_energy_at_25_C_kJ_per_mol": {"ωB97M-V": 36.7, "PBE0-D3(BJ)": 28.8, "r²SCAN-D4": 27.0, "LC-ωPBE-D3(BJ)": 31.4, "ωB97M-V in C-PCM": 41.9}, "energy_without_thermal_terms_by_ωB97M-V_kJ_per_mol": -42.6, "centre": "B5", "centre's_charge": 0.87, "centre's_neighbours": [{"atoms": "B5–N4", "group": "NH(B), which leaves", "length_ang": 1.512, "bond_order": 0.8, "charge": -0.83, "hydrogen_bonds_accepted": 0}, {"atoms": "B5–O6", "group": "OH", "length_ang": 1.443, "bond_order": 0.87, "charge": -0.8, "hydrogen_bonds_accepted": 0, "angle_from_the_leaving_atom": 110}, {"atoms": "B5–O7", "group": "OH", "length_ang": 1.451, "bond_order": 0.83, "charge": -0.78, "hydrogen_bonds_accepted": 1, "angle_from_the_leaving_atom": 111}, {"atoms": "B5–O16", "group": "OH₂", "length_ang": 1.612, "bond_order": 0.54, "charge": -0.64, "hydrogen_bonds_accepted": 0, "angle_from_the_leaving_atom": 108}]}, {"point": "saddle 5", "what": "Between the two ends of its descents, H33 moves from O16 to O12.", "unstable_mode_per_cm": "36i", "that_mode_mostly_changes": ["O16–H33", "O12–H33"], "free_energy_at_25_C_kJ_per_mol": {"ωB97M-V": 36.4, "PBE0-D3(BJ)": 27.1, "r²SCAN-D4": 23.6, "LC-ωPBE-D3(BJ)": 28.7, "ωB97M-V in C-PCM": 36.7}, "energy_without_thermal_terms_by_ωB97M-V_kJ_per_mol": -31.8, "note": "By ωB97M-V, with the thermal terms, it lies under a neighbouring minimum, and so is no barrier from that side.", "centre": "B5", "centre's_charge": 0.86, "centre's_neighbours": [{"atoms": "B5–N4", "group": "NH(B), which leaves", "length_ang": 1.54, "bond_order": 0.75, "charge": -0.83, "hydrogen_bonds_accepted": 0}, {"atoms": "B5–O6", "group": "OH", "length_ang": 1.458, "bond_order": 0.84, "charge": -0.81, "hydrogen_bonds_accepted": 0, "angle_from_the_leaving_atom": 114}, {"atoms": "B5–O7", "group": "OH", "length_ang": 1.475, "bond_order": 0.77, "charge": -0.76, "hydrogen_bonds_accepted": 2, "angle_from_the_leaving_atom": 112}, {"atoms": "B5–O16", "group": "OH", "length_ang": 1.521, "bond_order": 0.68, "charge": -0.72, "hydrogen_bonds_accepted": 1, "angle_from_the_leaving_atom": 105}], "other_changing_bonds": [{"atoms": "O12–H33", "length_ang": 1.099, "bond_order": 0.54}, {"atoms": "O16–H33", "length_ang": 1.343, "bond_order": 0.29}]}, {"point": "intermediate 4", "what": "an adduct", "molecules": "B₂H₉N₃O₃ + H₃PO₄ + 3 H₂O", "free_energy_at_25_C_kJ_per_mol": {"ωB97M-V": 36.4, "PBE0-D3(BJ)": 27.6, "r²SCAN-D4": 23.9, "LC-ωPBE-D3(BJ)": 29.1, "ωB97M-V in C-PCM": 39.3}, "energy_without_thermal_terms_by_ωB97M-V_kJ_per_mol": -33.3, "centre": "B5", "centre's_charge": 0.86, "centre's_neighbours": [{"atoms": "B5–N4", "group": "NH(B), which leaves", "length_ang": 1.533, "bond_order": 0.77, "charge": -0.82, "hydrogen_bonds_accepted": 0}, {"atoms": "B5–O6", "group": "OH", "length_ang": 1.52, "bond_order": 0.68, "charge": -0.71, "hydrogen_bonds_accepted": 1, "angle_from_the_leaving_atom": 107}, {"atoms": "B5–O7", "group": "OH", "length_ang": 1.484, "bond_order": 0.76, "charge": -0.77, "hydrogen_bonds_accepted": 2, "angle_from_the_leaving_atom": 113}, {"atoms": "B5–O16", "group": "OH", "length_ang": 1.458, "bond_order": 0.84, "charge": -0.81, "hydrogen_bonds_accepted": 0, "angle_from_the_leaving_atom": 109}]}, {"point": "saddle 6", "what": "Between the two ends of its descents, H27 moves from O11 to N4.", "unstable_mode_per_cm": "606i", "that_mode_mostly_changes": ["N4–H27", "O11–H27"], "free_energy_at_25_C_kJ_per_mol": {"ωB97M-V": 39.3, "PBE0-D3(BJ)": 26.5, "r²SCAN-D4": 24.1, "LC-ωPBE-D3(BJ)": 28.1, "ωB97M-V in C-PCM": 42.6}, "energy_without_thermal_terms_by_ωB97M-V_kJ_per_mol": -22.0, "centre": "B5", "centre's_charge": 0.85, "centre's_neighbours": [{"atoms": "B5–N4", "group": "NH(B), which leaves", "length_ang": 1.572, "bond_order": 0.69, "charge": -0.84, "hydrogen_bonds_accepted": 1}, {"atoms": "B5–O6", "group": "OH", "length_ang": 1.462, "bond_order": 0.84, "charge": -0.81, "hydrogen_bonds_accepted": 0, "angle_from_the_leaving_atom": 113}, {"atoms": "B5–O7", "group": "OH", "length_ang": 1.49, "bond_order": 0.73, "charge": -0.73, "hydrogen_bonds_accepted": 2, "angle_from_the_leaving_atom": 106}, {"atoms": "B5–O16", "group": "OH", "length_ang": 1.476, "bond_order": 0.79, "charge": -0.76, "hydrogen_bonds_accepted": 1, "angle_from_the_leaving_atom": 106}], "other_changing_bonds": [{"atoms": "N4–H27", "length_ang": 1.405, "bond_order": 0.29}, {"atoms": "O11–H27", "length_ang": 1.131, "bond_order": 0.51}]}, "intermediate 2", "saddle 3", "the products' complex"], "barrier_at_25_C_kJ_per_mol": {"ωB97M-V": 45.5, "PBE0-D3(BJ)": 48.7, "r²SCAN-D4": 46.2, "LC-ωPBE-D3(BJ)": 45.3, "ωB97M-V in C-PCM": 47.5}}, "net_reaction": {"about": "That bond's reaction with the neutral reagent, between separate molecules in the continuum with no explicit water, each at 1 mol/L but for water, which is pure. Against eight measured equilibria, ωB97M-V's net reactions are 28 kJ/mol (109%) too favourable for the four in which HF replaces a borate's OH, and 6 (47%) off on average for the rest.", "smiles": "NB(N)NB(O)O + O >> NB(N)N + OB(O)O", "free_energy_at_25_C_kJ_per_mol": {"ωB97M-V": -36.5, "PBE0-D3(BJ)": -35.4, "r²SCAN-D4": -37.8, "LC-ωPBE-D3(BJ)": -36.9, "CCSD(T)": -33.6, "ωB97M-V in C-PCM": -40.1}, "energy_without_thermal_terms_by_ωB97M-V_kJ_per_mol": -14.1}, "other_saddles_or_held_points": {"about": "These are the structures' own B3LYP-D4 energies, with no thermal terms, above the reactants' complex. None is on the paths above.", "list": [{"between": ["the reactants' complex", "intermediate 2"], "is_a_saddle": true, "energy_kJ_per_mol": 53.0, "changing_bonds_ang": ["B–O 2.27"]}]}, "starts_in_the_search": 8792, "series": ["B–NHB(NH₂)₂, with NH₂ or OH on the centre, in which what changes is the number of OH groups on the centre", "B(OH)₂–NHB(NH₂)₂ with each etchant"], "structures_ang": {"the separate cluster": ["N 1.268 0.641 -1.154", "B 0.396 0.937 -0.065", "N 0.365 2.250 0.501", "N -0.483 -0.084 0.497", "B -0.671 -1.453 0.158", "O 0.046 -2.025 -0.876", "O -1.564 -2.276 0.825", "H 1.319 -0.276 -1.581", "H 1.886 1.332 -1.564", "H -0.236 2.506 1.276", "H 0.952 3.008 0.172", "H -1.058 0.241 1.272", "H -0.172 -2.960 -1.002", "H -2.047 -1.840 1.542"], "the reactants' complex": ["N -0.333 2.269 0.888", "B 1.174 2.151 0.626", "N 1.981 3.223 1.019", "N 1.600 0.946 0.001", "B 2.925 0.537 -0.384", "O 3.189 -0.660 -0.992", "O 3.982 1.390 -0.128", "O -4.257 0.340 -0.398", "O -0.817 -0.871 -0.313", "P -1.407 -1.162 1.057", "O -0.757 -2.462 1.687", "O -1.283 -0.043 2.055", "O -2.937 -1.591 0.880", "O -1.885 1.351 -1.387", "O 1.056 -2.271 -1.532", "O 0.066 -4.317 0.004", "H -0.599 3.125 1.384", "H -0.868 2.233 -0.003", "H 1.615 4.061 1.458", "H 2.987 3.218 0.886", "H 0.858 0.267 -0.187", "H 2.406 -1.234 -1.184", "H 4.828 1.025 -0.427", "H -4.661 0.979 0.210", "H -3.496 0.817 -0.810", "H 0.758 -4.867 0.403", "H -0.484 -3.191 1.046", "H -0.689 1.437 1.434", "H -1.737 1.463 -2.338", "H -1.446 0.495 -1.136", "H 0.308 -1.741 -1.132", "H 0.873 -2.311 -2.483", "H 0.535 -3.725 -0.634", "H -3.485 -0.880 0.429"], "saddle 1": ["N -1.815 -1.892 -0.734", "B -2.188 -1.428 0.555", "N -3.438 -1.616 1.153", "N -1.138 -0.623 1.329", "B -0.115 -1.492 2.116", "O 0.731 -2.306 1.428", "O -0.538 -1.798 3.387", "O 3.491 2.935 -1.621", "O 2.957 0.366 -1.469", "P 1.424 0.042 -1.238", "O 0.845 0.889 -0.114", "O 1.284 -1.442 -1.027", "O 0.765 0.499 -2.615", "O 1.234 3.553 -0.227", "O -1.876 0.391 -2.515", "O 1.107 0.175 2.460", "H -0.828 -1.957 -0.985", "H -1.990 -0.356 -1.877", "H -3.687 -1.229 2.058", "H -4.180 -2.154 0.716", "H -1.597 0.013 1.992", "H 0.971 -2.001 0.508", "H 0.016 -2.469 3.814", "H 2.684 3.297 -1.170", "H 3.446 3.265 -2.532", "H 3.180 1.348 -1.559", "H -0.601 -0.017 0.674", "H -2.393 -2.582 -1.208", "H 1.005 2.588 -0.177", "H 0.524 3.957 -0.748", "H -0.242 0.495 -2.597", "H -2.254 1.164 -2.067", "H 1.977 -0.146 2.744", "H 1.239 0.534 1.545"], "intermediate 1": ["N -1.680 -1.985 -0.402", "B -1.974 -1.206 0.757", "N -3.172 -1.314 1.477", "N -0.957 -0.168 1.196", "B 0.328 -0.702 2.009", "O 1.051 0.362 2.601", "O -0.119 -1.692 2.934", "O 3.728 2.243 -0.819", "O 2.031 1.415 -2.659", "P 0.869 0.559 -2.000", "O 0.056 1.369 -1.017", "O 1.456 -0.711 -1.397", "O 0.027 0.223 -3.297", "O 1.597 2.474 0.875", "O -2.418 -0.525 -2.747", "O 1.236 -1.416 0.943", "H -0.723 -2.054 -0.740", "H -2.266 -0.997 -1.889", "H -3.391 -0.735 2.281", "H -3.888 -1.998 1.256", "H -1.407 0.516 1.813", "H 1.278 1.102 1.997", "H 0.533 -1.839 3.633", "H 3.055 2.437 -0.119", "H 4.137 3.097 -1.027", "H 2.723 1.733 -1.998", "H -0.621 0.382 0.376", "H -2.208 -2.837 -0.573", "H 0.958 2.166 0.176", "H 1.281 3.343 1.166", "H -0.928 -0.052 -3.107", "H -2.973 0.238 -2.522", "H 1.056 -2.370 0.900", "H 1.326 -1.059 -0.079"], "saddle 2": ["N -2.001 0.041 -2.168", "B -1.760 1.090 -1.217", "N -1.079 2.270 -1.524", "N -2.213 0.869 0.216", "B -1.261 0.036 1.284", "O -1.730 0.275 2.615", "O 0.105 0.612 1.066", "O 1.010 -2.475 1.965", "O 2.142 -1.535 -2.748", "P 1.423 -1.448 -1.452", "O -0.119 -1.856 -1.555", "O 1.469 -0.041 -0.812", "O 1.997 -2.514 -0.441", "O 1.855 -0.027 3.062", "O -1.355 -1.377 1.026", "O 2.327 2.182 -2.239", "H -2.797 -0.576 -2.015", "H -1.903 0.268 -3.157", "H -0.822 2.960 -0.826", "H -0.709 2.463 -2.449", "H -2.386 1.781 0.653", "H -1.592 1.189 2.899", "H 0.689 0.450 1.847", "H 1.410 -1.710 2.431", "H 1.618 -2.491 0.507", "H -3.118 0.384 0.233", "H -0.739 -1.130 -1.889", "H 0.770 0.253 0.105", "H 2.763 0.280 2.909", "H 1.662 0.190 3.988", "H 0.095 -2.163 1.762", "H -1.037 -1.634 0.142", "H 2.035 1.378 -1.754", "H 3.252 2.008 -2.463"], "intermediate 2": ["N -1.504 -1.883 0.321", "B -1.530 -0.978 1.418", "N -2.530 -0.976 2.405", "N -0.448 0.084 1.484", "B 1.015 -0.410 1.952", "O 0.798 -1.166 3.168", "O 1.534 -1.203 0.824", "O 2.994 2.431 0.390", "O 2.231 1.790 -1.962", "P 0.943 0.900 -1.993", "O -0.149 1.415 -1.108", "O 1.332 -0.581 -1.641", "O 0.610 0.875 -3.521", "O -2.539 0.093 -1.617", "O -1.526 -0.466 -4.060", "O 1.887 0.750 2.146", "H -0.649 -2.018 -0.211", "H -2.364 -0.674 -1.029", "H -2.568 -0.296 3.156", "H -3.271 -1.668 2.439", "H -0.727 0.828 2.131", "H 1.638 -1.413 3.579", "H 2.442 -1.494 0.992", "H 2.558 1.810 1.041", "H 2.677 3.316 0.625", "H 2.536 2.066 -1.017", "H -0.340 0.548 0.562", "H -2.098 -2.708 0.323", "H -1.773 0.681 -1.421", "H -2.018 -0.319 -3.206", "H -0.229 0.346 -3.779", "H -2.071 -0.057 -4.750", "H 1.729 1.181 2.998", "H 1.410 -0.804 -0.639"], "saddle 3": ["N -1.578 -1.858 -0.648", "B -1.930 -1.229 0.695", "N -2.981 -1.768 1.420", "N -1.123 -0.104 1.134", "B 0.482 -0.623 2.119", "O 0.846 0.597 2.704", "O 0.032 -1.630 3.001", "O 3.859 1.821 -0.736", "O 2.078 1.382 -2.654", "P 0.715 0.747 -2.122", "O 0.133 1.580 -1.003", "O 1.125 -0.684 -1.520", "O -0.146 0.511 -3.328", "O 1.770 2.446 0.885", "O -2.593 -0.434 -2.776", "O 1.329 -1.121 1.075", "H -0.572 -1.802 -0.866", "H -2.055 -1.328 -1.438", "H -3.287 -1.380 2.308", "H -3.505 -2.587 1.125", "H -1.600 0.489 1.814", "H 1.213 1.255 2.072", "H -0.399 -1.262 3.785", "H 3.217 2.136 -0.050", "H 4.429 2.582 -0.926", "H 2.775 1.550 -1.949", "H -0.748 0.494 0.380", "H -1.868 -2.840 -0.721", "H 1.119 2.203 0.165", "H 1.594 3.373 1.106", "H -1.718 -0.026 -3.026", "H -3.154 0.308 -2.505", "H 1.268 -2.086 1.011", "H 1.274 -0.712 -0.529"], "the products' complex": ["N 1.796 -0.817 1.830", "B 0.597 -1.769 1.979", "N 0.583 -2.611 3.096", "N -0.352 -1.769 0.930", "B -1.532 1.669 2.294", "O -0.192 1.926 2.340", "O -2.226 1.874 3.471", "O -0.682 2.486 -4.305", "O -0.692 0.630 -1.025", "P 0.771 1.270 -1.202", "O 1.580 0.207 -2.068", "O 0.723 2.538 -2.001", "O 1.323 1.361 0.202", "O 1.433 -2.337 -1.327", "O -2.025 0.375 -3.254", "O -2.219 1.238 1.189", "H 2.095 -0.425 2.731", "H 1.616 -0.012 1.175", "H 1.326 -2.637 3.787", "H -0.166 -3.274 3.271", "H -1.188 -2.343 1.009", "H 0.307 1.760 1.499", "H -3.171 1.678 3.385", "H -0.107 2.543 -3.495", "H -0.076 2.282 -5.033", "H -1.216 0.493 -1.883", "H 1.550 -0.743 -1.742", "H 2.608 -1.325 1.454", "H 2.271 -2.683 -0.981", "H 0.818 -2.347 -0.560", "H -1.810 -0.448 -3.720", "H -1.581 1.096 -3.774", "H -1.665 1.071 0.394", "H -0.495 -0.955 0.333"], "saddle 4": ["N -1.559 0.865 -1.650", "B -0.200 0.200 -1.909", "N -0.236 -1.170 -2.292", "N 0.968 0.946 -1.703", "B 1.164 2.264 -1.078", "O 2.413 2.851 -1.312", "O 0.002 3.042 -0.932", "O 3.644 0.118 1.004", "O 0.047 -2.552 0.169", "P 0.458 -1.745 1.493", "O 1.933 -1.833 1.745", "O -0.132 -0.351 1.418", "O -0.268 -2.602 2.624", "O -2.671 -0.228 0.740", "O -2.898 -2.599 2.181", "O 1.442 1.764 0.847", "H -2.184 0.789 -2.462", "H -1.429 1.865 -1.426", "H -1.093 -1.580 -2.657", "H 0.593 -1.593 -2.705", "H 1.837 0.452 -1.894", "H 2.501 3.726 -0.909", "H 0.160 3.920 -0.559", "H -2.976 -1.760 1.666", "H 3.977 -0.101 0.121", "H -0.053 -2.008 -0.658", "H -3.119 0.495 1.205", "H -2.058 0.428 -0.838", "H -1.724 -0.217 1.069", "H 3.043 -0.636 1.248", "H -1.266 -2.630 2.518", "H -3.434 -2.461 2.977", "H 0.805 1.036 1.070", "H 2.315 1.302 0.887"], "intermediate 3": ["N -1.538 0.847 -1.678", "B -0.188 0.160 -1.949", "N -0.254 -1.203 -2.375", "N 0.980 0.877 -1.699", "B 1.195 2.130 -0.880", "O 2.439 2.762 -1.246", "O 0.008 2.965 -0.898", "O 3.553 0.300 1.121", "O -0.075 -2.524 0.107", "P 0.455 -1.705 1.375", "O 1.945 -1.802 1.513", "O -0.121 -0.298 1.324", "O -0.196 -2.524 2.572", "O -2.708 -0.233 0.750", "O -2.844 -2.520 2.323", "O 1.383 1.705 0.663", "H -2.144 0.853 -2.507", "H -1.354 1.825 -1.384", "H -1.111 -1.568 -2.787", "H 0.572 -1.627 -2.794", "H 1.844 0.375 -1.898", "H 2.599 3.564 -0.730", "H 0.042 3.671 -0.238", "H -2.952 -1.707 1.773", "H 4.068 0.143 0.315", "H -0.133 -2.021 -0.754", "H -3.151 0.516 1.176", "H -2.071 0.386 -0.909", "H -1.754 -0.183 1.040", "H 3.009 -0.526 1.252", "H -1.202 -2.550 2.539", "H -3.321 -2.335 3.146", "H 0.738 0.966 0.928", "H 2.287 1.281 0.809"], "saddle 5": ["N 2.449 0.099 -0.628", "B 1.563 0.391 -1.851", "N 1.633 -0.583 -2.905", "N 0.675 1.454 -1.771", "B 0.218 2.297 -0.567", "O 0.005 3.704 -0.889", "O 1.181 2.226 0.548", "O -2.105 -0.058 2.956", "O -0.274 -2.359 -1.820", "P -0.657 -1.910 -0.351", "O 0.562 -1.666 0.485", "O -1.620 -0.700 -0.423", "O -1.520 -3.135 0.111", "O 0.541 0.277 2.412", "O -2.650 -2.659 2.379", "O -1.090 1.660 -0.124", "H 2.415 0.915 0.008", "H 3.418 -0.145 -0.855", "H 2.485 -1.128 -3.029", "H 1.207 -0.355 -3.802", "H 0.076 1.567 -2.589", "H -0.634 3.810 -1.607", "H 1.517 3.104 0.774", "H -2.442 -1.713 2.610", "H -2.605 0.488 2.330", "H 0.423 -1.779 -2.253", "H 0.576 -0.470 1.770", "H 2.011 -0.695 -0.115", "H 0.750 1.059 1.849", "H -1.150 0.137 2.757", "H -1.973 -2.987 1.018", "H -2.278 -3.189 3.101", "H -1.311 0.342 -0.258", "H -1.398 2.004 0.727"], "intermediate 4": ["N 2.424 0.206 -0.546", "B 1.599 0.477 -1.815", "N 1.758 -0.486 -2.867", "N 0.677 1.514 -1.781", "B 0.110 2.307 -0.599", "O -1.150 1.583 -0.156", "O 1.011 2.308 0.580", "O -2.226 -0.175 2.813", "O -0.075 -2.395 -1.859", "P -0.557 -1.958 -0.415", "O 0.602 -1.661 0.488", "O -1.558 -0.786 -0.551", "O -1.390 -3.217 0.006", "O 0.433 0.288 2.411", "O -2.621 -2.805 2.234", "O -0.201 3.658 -1.054", "H 2.301 1.001 0.105", "H 3.420 0.031 -0.718", "H 2.634 -0.999 -2.952", "H 1.365 -0.272 -3.783", "H 0.132 1.629 -2.635", "H -1.416 1.829 0.743", "H 1.531 3.122 0.622", "H -2.466 -1.850 2.470", "H -2.715 0.334 2.148", "H 0.591 -1.765 -2.269", "H 0.519 -0.449 1.762", "H 2.011 -0.626 -0.073", "H 0.639 1.086 1.875", "H -1.274 0.066 2.668", "H -1.880 -3.096 0.897", "H -2.246 -3.316 2.969", "H -1.301 0.264 -0.346", "H -0.680 4.151 -0.373"], "saddle 6": ["N -1.302 -1.757 0.553", "B -1.534 -0.358 1.128", "N -2.851 0.047 1.320", "N -0.363 0.451 1.365", "B 0.939 -0.193 1.967", "O 0.692 -0.973 3.178", "O 1.437 -1.142 0.932", "O 3.459 1.961 0.339", "O 2.431 1.579 -2.000", "P 1.026 0.859 -1.981", "O 0.174 1.520 -0.868", "O 1.260 -0.650 -1.581", "O 0.431 0.937 -3.346", "O -2.215 -1.971 -2.054", "O -2.206 0.344 -3.491", "O 1.875 0.920 2.219", "H -0.298 -1.998 0.589", "H -1.616 -1.816 -0.456", "H -3.091 0.959 1.699", "H -3.655 -0.532 1.097", "H -0.599 1.302 1.881", "H 0.376 -0.409 3.897", "H 2.208 -1.640 1.239", "H 2.843 1.580 1.030", "H 3.516 2.908 0.539", "H 2.842 1.738 -1.078", "H -0.035 1.000 0.114", "H -1.828 -2.476 1.063", "H -1.655 -2.573 -2.566", "H -2.221 -1.124 -2.572", "H -1.251 0.613 -3.453", "H -2.686 1.054 -3.039", "H 2.496 0.678 2.921", "H 1.400 -0.837 -0.587"]}, "run_times": ["search by a learned potential (OrbMol-v2) plus a model of solvation (34 atoms): 898 s on 32 vCPUs (AMD EPYC).", "convergence of saddles, with the descents to their ends, by B3LYP-D4 in C-PCM water, in PySCF, 7 runs (34 atoms): 524 to 990 s each on 16 vCPUs (AMD EPYC, Intel Xeon).", "relaxation of the lowest candidates by B3LYP-D4 in C-PCM water, in PySCF, 7 runs (34 atoms): 50 to 1,151 s each on 16 vCPUs (AMD EPYC, Intel Xeon).", "vibrations by B3LYP-D4 in C-PCM water, in PySCF, 12 runs (34 atoms): 862 to 1,604 s each on 32 vCPUs (AMD EPYC, Intel Xeon).", "def2-TZVPD single points in PySCF, in four functionals in SMD water, and in ωB97M-V also in C-PCM and a vacuum, 13 runs (34 atoms): 845 to 1,279 s each on 8 vCPUs (AMD EPYC, Intel Xeon).", "search by a learned potential (OrbMol-v2) plus a model of solvation, 2 runs (14 to 20 atoms): 186 to 636 s each on 16 vCPUs (AMD EPYC, Intel Xeon).", "relaxation of the lowest candidates by B3LYP-D4 in C-PCM water, in PySCF, 4 runs (3 to 14 atoms): 17 to 114 s each on 4 vCPUs (AMD EPYC, Intel Xeon).", "vibrations by B3LYP-D4 in C-PCM water, in PySCF, 4 runs (3 to 14 atoms): 7 to 252 s each on 4 vCPUs (AMD EPYC, Intel Xeon).", "relaxation of the lowest candidates by B3LYP-D4 in C-PCM water, in PySCF (20 atoms): 182 s on 8 vCPUs (AMD EPYC).", "vibrations by B3LYP-D4 in C-PCM water, in PySCF (20 atoms): 343 s on 16 vCPUs (AMD EPYC).", "search by a learned potential (OrbMol-v2) plus a model of solvation, 3 runs (3 to 10 atoms): 10 to 273 s each on 4 vCPUs (AMD EPYC).", "def2-TZVPD single points in PySCF, in four functionals in SMD water, and in ωB97M-V also in C-PCM and a vacuum, 5 runs (3 to 20 atoms): 18 to 464 s each on 4 vCPUs (AMD EPYC, Intel Xeon)."]}